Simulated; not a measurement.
{"series": "surface segregation, as the dopant changes (crystal: Si; face: (001)-2×1; cover: none; strain: strained by −1.5% in its plane)", "what_changes": "the dopant", "about": "These values are gathered from the members' own records, and the series may have further members that aren't given here. A pair of members is compared in the methods that have both. The methods disagree on it if two put it in opposite orders, each by more than any stated margin, and it's otherwise too close to tell if one is within that margin. Signs are counted likewise. A percentage is null where the mean size is within the margin. Agreement between methods doesn't show that they're right.", "quantities": [{"quantity": "the segregation energy from a deep layer to the lowest site in the outermost layer of the atoms that it replaces, with any cover left in place, in eV", "methods_and_checks": ["Plane-wave PAW DFT on slabs in the DFT code, with no zero-point terms. The structures were relaxed with r²SCAN+rVV10, and any other method is a single point on those. This sort of step missed our check against measurements. Against 6 measured segregation enthalpies on Si(001) and Ge(001), r²SCAN+rVV10 was off by 0.29 eV on average (53% of their mean size), and too low in 4. On the same structures the error was 0.30 eV (53%) in HSE06-D3(BJ), 0.26 eV (47%) in rev-vdW-DF2, 0.28 eV (51%) in RPBE. Of 9 differences over 0.3 eV between those cases, r²SCAN+rVV10 had the right sign in 8, and was off by 0.39 eV (72%) on average. The references are all one laboratory's, from growth that may not have reached equilibrium, and no compound was checked. RPBE has no dispersion term, so can put a state that dispersion binds, as it does a large adsorbed molecule, far too high. The methods' agreement is therefore also counted without it. "], "members": [{"member": "Al", "note": "Its own record lists a doubt. The program warned of one of its states in HSE06-D3(BJ).", "r²SCAN+rVV10": -1.27, "HSE06-D3(BJ)": -1.43, "rev-vdW-DF2": -1.0, "RPBE": -0.96}, {"member": "Bi", "note": "Its own record lists a doubt. On a finer k-mesh, r²SCAN+rVV10 gives -2.32 eV. Its deep reference's carrier lies at the surface, so the value depends on that depth. The program warned of one of its states in HSE06-D3(BJ).", "r²SCAN+rVV10": -2.4, "HSE06-D3(BJ)": -2.26, "rev-vdW-DF2": -2.23, "RPBE": -2.32}, {"member": "Ga", "note": "Its own record lists a doubt. The program warned of one of its states in HSE06-D3(BJ).", "r²SCAN+rVV10": -1.16, "HSE06-D3(BJ)": -1.36, "rev-vdW-DF2": -0.96, "RPBE": -0.97}, {"member": "Ge", "r²SCAN+rVV10": -0.36, "HSE06-D3(BJ)": -0.35, "rev-vdW-DF2": -0.43, "RPBE": -0.45}, {"member": "In", "note": "Its own record lists a doubt. The program warned of one of its states in HSE06-D3(BJ).", "r²SCAN+rVV10": -1.64, "HSE06-D3(BJ)": -1.68, "rev-vdW-DF2": -1.59, "RPBE": -1.65}, {"member": "N", "note": "Its own record lists a doubt.", "r²SCAN+rVV10": -2.33, "HSE06-D3(BJ)": -2.22, "rev-vdW-DF2": -2.08, "RPBE": -2.06}, {"member": "Pb", "r²SCAN+rVV10": -1.86, "HSE06-D3(BJ)": -1.75, "rev-vdW-DF2": -1.93, "RPBE": -2.02}, {"member": "S", "note": "Its own record lists a doubt. The program warned of one of its states in HSE06-D3(BJ).", "r²SCAN+rVV10": -3.18, "HSE06-D3(BJ)": -3.45, "rev-vdW-DF2": -2.91, "RPBE": -2.96}, {"member": "Sb", "note": "Its own record lists a doubt. On a finer k-mesh, r²SCAN+rVV10 gives -1.72 eV. Its deep reference's carrier lies at the surface, so the value depends on that depth. The program warned of one of its states in HSE06-D3(BJ).", "r²SCAN+rVV10": -1.8, "HSE06-D3(BJ)": -1.68, "rev-vdW-DF2": -1.65, "RPBE": -1.7}, {"member": "Sn", "r²SCAN+rVV10": -1.07, "HSE06-D3(BJ)": -1.0, "rev-vdW-DF2": -1.16, "RPBE": -1.19}, {"member": "Te", "note": "Its own record lists a doubt. The program warned of one of its states in HSE06-D3(BJ).", "r²SCAN+rVV10": -3.55, "HSE06-D3(BJ)": -3.68, "rev-vdW-DF2": -3.31, "RPBE": -3.36}], "agreement": {"margin": 0.03, "all methods but RPBE": {"on_each_member's_sign": {"agree": 11, "disagree": 0}, "on_each_pair's_order": {"agree": 52, "disagree": 2, "too_close_to_tell": 1}}, "all methods": {"on_each_member's_sign": {"agree": 11, "disagree": 0}, "on_each_pair's_order": {"agree": 51, "disagree": 2, "too_close_to_tell": 2}}, "HSE06-D3(BJ) against r²SCAN+rVV10": {"on_each_member's_sign": {"agree": 11, "disagree": 0}, "on_each_pair's_order": {"agree": 54, "disagree": 0, "too_close_to_tell": 1}, "mean_difference": -0.0218, "mean_absolute_difference_as_percent_of_the_mean_size": 6.6, "mean_absolute_difference_in_changes_between_members_as_percent_of_their_mean_size": 15.5}, "rev-vdW-DF2 against r²SCAN+rVV10": {"on_each_member's_sign": {"agree": 11, "disagree": 0}, "on_each_pair's_order": {"agree": 53, "disagree": 2}, "mean_difference": 0.125, "mean_absolute_difference_as_percent_of_the_mean_size": 8.9, "mean_absolute_difference_in_changes_between_members_as_percent_of_their_mean_size": 14.9}, "RPBE against r²SCAN+rVV10": {"on_each_member's_sign": {"agree": 11, "disagree": 0}, "on_each_pair's_order": {"agree": 52, "disagree": 2, "too_close_to_tell": 1}, "mean_difference": 0.0891, "mean_absolute_difference_as_percent_of_the_mean_size": 8.4, "mean_absolute_difference_in_changes_between_members_as_percent_of_their_mean_size": 17.6}}}, {"quantity": "the segregation energy from a deep layer to the lowest site in the second outermost layer of the atoms that it replaces, with any cover left in place, in eV", "methods_and_checks": ["Plane-wave PAW DFT on slabs in the DFT code, with no zero-point terms. The structures were relaxed with r²SCAN+rVV10, and any other method is a single point on those. This sort of step missed our check against measurements. Against 6 measured segregation enthalpies on Si(001) and Ge(001), r²SCAN+rVV10 was off by 0.29 eV on average (53% of their mean size), and too low in 4. On the same structures the error was 0.30 eV (53%) in HSE06-D3(BJ), 0.26 eV (47%) in rev-vdW-DF2, 0.28 eV (51%) in RPBE. Of 9 differences over 0.3 eV between those cases, r²SCAN+rVV10 had the right sign in 8, and was off by 0.39 eV (72%) on average. The references are all one laboratory's, from growth that may not have reached equilibrium, and no compound was checked. RPBE has no dispersion term, so can put a state that dispersion binds, as it does a large adsorbed molecule, far too high. The methods' agreement is therefore also counted without it. "], "members": [{"member": "Al", "note": "Its own record lists a doubt. The program warned of one of its states in HSE06-D3(BJ).", "r²SCAN+rVV10": -0.74, "HSE06-D3(BJ)": -0.86, "rev-vdW-DF2": -0.54, "RPBE": -0.52}, {"member": "Bi", "note": "Its own record lists a doubt. On a finer k-mesh, r²SCAN+rVV10 gives -0.64 eV. Its deep reference's carrier lies at the surface, so the value depends on that depth. The program warned of one of its states in HSE06-D3(BJ).", "r²SCAN+rVV10": -0.72, "HSE06-D3(BJ)": -0.67, "rev-vdW-DF2": -0.68, "RPBE": -0.72}, {"member": "Ga", "note": "Its own record lists a doubt. The program warned of one of its states in HSE06-D3(BJ).", "r²SCAN+rVV10": -0.56, "HSE06-D3(BJ)": -0.71, "rev-vdW-DF2": -0.42, "RPBE": -0.42}, {"member": "Ge", "r²SCAN+rVV10": -0.01, "HSE06-D3(BJ)": -0.02, "rev-vdW-DF2": -0.05, "RPBE": -0.04}, {"member": "In", "note": "Its own record lists a doubt. The program warned of one of its states in HSE06-D3(BJ).", "r²SCAN+rVV10": -0.97, "HSE06-D3(BJ)": -1.04, "rev-vdW-DF2": -0.84, "RPBE": -0.84}, {"member": "N", "note": "Its own record lists a doubt.", "r²SCAN+rVV10": -0.97, "HSE06-D3(BJ)": -0.87, "rev-vdW-DF2": -0.95, "RPBE": -0.93}, {"member": "Pb", "r²SCAN+rVV10": -0.55, "HSE06-D3(BJ)": -0.37, "rev-vdW-DF2": -0.66, "RPBE": -0.69}, {"member": "S", "note": "Its own record lists a doubt. The program warned of one of its states in HSE06-D3(BJ).", "r²SCAN+rVV10": -1.3, "HSE06-D3(BJ)": -1.55, "rev-vdW-DF2": -1.06, "RPBE": -1.05}, {"member": "Sb", "note": "Its own record lists a doubt. On a finer k-mesh, r²SCAN+rVV10 gives -0.48 eV. Its deep reference's carrier lies at the surface, so the value depends on that depth. The program warned of one of its states in HSE06-D3(BJ).", "r²SCAN+rVV10": -0.56, "HSE06-D3(BJ)": -0.56, "rev-vdW-DF2": -0.5, "RPBE": -0.53}, {"member": "Sn", "r²SCAN+rVV10": -0.31, "HSE06-D3(BJ)": -0.26, "rev-vdW-DF2": -0.36, "RPBE": -0.36}, {"member": "Te", "note": "Its own record lists a doubt. The program warned of one of its states in HSE06-D3(BJ).", "r²SCAN+rVV10": -1.48, "HSE06-D3(BJ)": -1.65, "rev-vdW-DF2": -1.22, "RPBE": -1.27}], "agreement": {"margin": 0.03, "all methods but RPBE": {"on_each_member's_sign": {"agree": 10, "disagree": 0, "too_close_to_tell": 1}, "on_each_pair's_order": {"agree": 46, "disagree": 7, "too_close_to_tell": 2}}, "all methods": {"on_each_member's_sign": {"agree": 10, "disagree": 0, "too_close_to_tell": 1}, "on_each_pair's_order": {"agree": 45, "disagree": 7, "too_close_to_tell": 3}}, "HSE06-D3(BJ) against r²SCAN+rVV10": {"on_each_member's_sign": {"agree": 10, "disagree": 0, "too_close_to_tell": 1}, "on_each_pair's_order": {"agree": 48, "disagree": 1, "too_close_to_tell": 6}, "mean_difference": -0.0355, "mean_absolute_difference_as_percent_of_the_mean_size": 14.1, "mean_absolute_difference_in_changes_between_members_as_percent_of_their_mean_size": 31.2}, "rev-vdW-DF2 against r²SCAN+rVV10": {"on_each_member's_sign": {"agree": 10, "disagree": 0, "too_close_to_tell": 1}, "on_each_pair's_order": {"agree": 48, "disagree": 1, "too_close_to_tell": 6}, "mean_difference": 0.0809, "mean_absolute_difference_as_percent_of_the_mean_size": 15.8, "mean_absolute_difference_in_changes_between_members_as_percent_of_their_mean_size": 29.9}, "RPBE against r²SCAN+rVV10": {"on_each_member's_sign": {"agree": 10, "disagree": 0, "too_close_to_tell": 1}, "on_each_pair's_order": {"agree": 47, "disagree": 1, "too_close_to_tell": 7}, "mean_difference": 0.0727, "mean_absolute_difference_as_percent_of_the_mean_size": 15.2, "mean_absolute_difference_in_changes_between_members_as_percent_of_their_mean_size": 30.4}}}]}